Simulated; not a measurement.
{"formula": "LaScRuO6", "space_group": "P312", "property": "magnetocrystalline anisotropy and orbital moments", "method": {"name": "r²SCAN with spin–orbit coupling, by second variation with a local stand-in for r²SCAN's exchange–correlation kernel in the spins' response", "program": "dft", "known_error": "On 20 ferromagnetic metals in our tests, given their measured structures and orders, it had the measured easy direction for 15 and the anisotropy constant within a factor of two for 10, but another order can reverse its sign."}, "notes": ["These values belong to the calculated collinear order, which may well not be the real one, and another order would have others.", "The finest k-mesh has 3,136 points, with 78 empty bands and a smearing of 0.1 eV.", "The remaining notes are on the crystal's structure and ground state.", "Without a U, r²SCAN can turn an insulating oxide or halide with moments into a metal.", "r²SCAN can give a metal moments that are too large, or that the real one lacks, and can choose the wrong order."], "caution": "The crystal's structure or ground state is in some doubt; see the notes after the results.", "values": {"anisotropy_constant_MJ_per_m3": null}, "structure": {"cell": {"a": 5.275, "c": 5.131}, "sites": [["La", "1a", 0, 0, 0], ["Sc", "1d", "1/3", "2/3", 0.5], ["Ru", "1f", "2/3", "1/3", 0.5], ["O", "6l", 0.3784, 0.0246, 0.7118]], "relaxed_in": "r²SCAN", "starting_structure": "a calculated one from the Alexandria database"}, "ground_state": {"method": "r²SCAN", "program": "dft", "energy_above_hull_meV_per_atom": 78, "magnetic_order": "ferromagnetic"}, "notes_on_the_results": {"notes": ["None of the figures below is given as a value, since it is an oxide or a halide that comes out as a metal, which is often false and then spoils the anisotropy.", "Spin–orbit coupling is added to the collinear state by second variation. In r²SCAN the spin moments within atomic spheres are Ru 1.13, O 0.06 μB. The net spin moment gives μ₀M = 0.19 T.", "The spins come out lying in the plane at right angles to c. Along c they cost 0.94 meV per magnetic atom more, so K = −1.22 MJ/m³, to within about 0.24 from the k-points and their smearing.", "Orbital moments within atomic spheres, in second variation, with the spins along c and then along [1 −1 0], and positive where parallel to the atom's spin: Ru −0.064 and −0.080; O −0.001 and −0.003 μB.", "The remaining notes are on the crystal's structure and ground state.", "The Ru ions lie on a symmetry axis and, by a rough count from the net moment, may have their d level partly filled. Uniform strains that split it led to no clearly lower state, but no run started from a Jahn–Teller distortion that alternates from ion to ion. So r²SCAN could have missed a gap that needs such a distortion, or an order of the orbitals or charges.", "The ground state leaves out spin–orbit coupling, which is strong on Ru, and can change or remove the moments, and with them the order and any gap."]}, "run_times": {"this_property": ["r²SCAN single point with force-theorem magnetic anisotropy, 2 runs (9 atoms, 392 k-points, spin-polarised): 38 s and 87 s (3,136-point k-mesh for the non-self-consistent bands) on 16 vCPUs (AMD EPYC).", "pymatgen, Ewald sums of magnetic dipoles: 1 s on 4 vCPUs (AMD EPYC).", "Together these used 33 vCPU-minutes."]}}